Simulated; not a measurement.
{"formula": "Ni2CuSi4", "space_group": "R-3m", "property": "Bader charges", "method": {"name": "r²SCAN, with Bader's analysis of the density", "program": "our DFT code", "known_error": "In our tests on over 100 crystals, our DFT code's and VASP's mean charges of an element differed by 0.01 e in the median, and by about 0.3 e at most, in perchlorates, where our DFT code's match a calculation with all the electrons."}, "notes": ["Sites are numbered by element in the order of the structure's list, and are given only where an element's atoms differ by 0.05 e or more.", "A Bader charge is not an oxidation state: in a salt it's usually smaller, and in an alloy it also counts how the atoms share the space.", "Our own script averages the atoms' charges, and gives any maximum of the density on a bond between two like atoms of a non-metal or metalloid to those atoms.", "Electrons between the atoms, as in an electride, count as an atom's unless the density has a maximum there."], "values": {"mean_charges_e": {"Ni": -1.0, "Cu": -0.04, "Si": 0.51}, "charges_of_unlike_sites_e": {"Si1": 0.63, "Si2": 0.39}, "mean_basin_volumes_Å3": {"Ni": 13.1, "Cu": 13.2, "Si": 13.2}}, "structure": {"cell": {"a": 3.695, "c": 23.415}, "sites": [["Ni", "6c", 0, 0, 0.1009], ["Cu", "3a", 0, 0, 0], ["Si", "6c", 0, 0, 0.199], ["Si", "6c", 0, 0, 0.3933]], "relaxed_in": "r²SCAN", "starting_structure": "a calculated one from the Alexandria database"}, "ground_state": {"method": "r²SCAN", "program": "our DFT code", "energy_above_hull_meV_per_atom": 31, "magnetic_order": "none"}, "run_times": {"this_property": ["Our DFT code, r²SCAN single point with Bader charges (7 atoms, 1,323 k-points): 34 s on 4 vCPUs (AMD EPYC)."]}}